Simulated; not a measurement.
{"material": "amorphous Be₀.₉Ti₀.₁O₁.₁ on Si", "family": "amorphous insulators on silicon, germanium and other cubic channels", "design": {"channel": "Si", "host": "Be", "guest": "Ti", "share": 0.1, "nitrogen": 0}, "what": "one periodic stack of amorphous Be₀.₉Ti₀.₁O₁.₁ and Si(001), with two interfaces", "formula": "Be68Ti7O98Si88", "method": "A stack is periodic, with two abrupt interfaces on Si(001), and has no native oxide, interlayer, hydrogen or fixed charge. The insulator has just enough extra anions to take the electrons of the faces' cut bonds. The insulator was melted and quenched between the faces by the learned potential PET-MAD, with every mass set to 25 u, under restraints that keep the channel whole, its back bonds free of anions, the anions apart and the film unpolarised. Then r²SCAN relaxed it for up to about eight steps at one k-point, with the channel's inner planes held, and lined up the two sides by the potentials at their atoms. The insulator's edges are medians over 6 cells of the glass alone, which PET-MAD quenched and r²SCAN relaxed. They are from PBE0 with 1/ε∞ of exact exchange, in one snapshot of PET-MAD's zero-point and 300 K vibrations. The channel's edges are HSE06's at r²SCAN's lattice, with the valence edge raised as spin–orbit coupling raises r²SCAN's. The code is our DFT code, but for the channel's lattice and spin–orbit shift and the glass's ε∞, which are VASP's.", "check_against_measurements": {"summary": "This method failed its check, against internal photoemission from one group on 12 channels and photoemission from seven groups on silicon. Between channels, a change in the insulator's conduction edge over the channel's valence edge was 0.68 eV off (root mean square), where 0.5 was allowed and predicting no change gives 0.70. A change of insulator was 0.69 eV off for electrons, against 0.64, and 0.87 for holes, against 0.92. Without silica, both were about twice as far off as predicting no change. Against internal photoemission, the conduction edges of insulators other than silica lay 0.5 eV too low on silicon, on average, and 0.5 eV too high on germanium. Barriers for holes were 0.7 eV too high on average, and Al₂O₃'s and HfO₂'s on silicon 0.9 to 2.3 eV too high. Nine of the alloy channels weren't compared, SiGe among them. The channel's gap, which the barrier for electrons subtracts, is unchecked, as are the density, the permittivity and the bonds.", "properties": {}}, "caveats": ["The potential feels no long-range field, and it sets where the ions near the interface end up, and so the interface's dipole. Melting eight pairs again in r²SCAN moved their mean barriers by up to 0.7 eV, and the standard errors leave that out.", "A stack has a gap if r²SCAN gives it over 0.3 eV at its one k-point. The others are averaged in, and the mean is unsound if they are the majority.", "By our own rule, a cell is partly crystallised if its cations' strongest Bragg peak is over half a perfect crystal's. Glassy ones have 0.15 to 0.4 of it, and some lie between.", "The hybrid's gaps of these glasses can miss those of real films by about 2 eV either way. Silica's is 9.9 eV against a measured 8.9 (Afanas'ev and Stesmans, 2000)."], "this_stack": {"electron_barrier_ev": 1.132, "hole_barrier_ev": 4.431, "r2scan_gap_at_one_k_point_ev": 0.396}, "mean_of_all_stacks": {"electron_barrier_ev": 1.553, "hole_barrier_ev": 4.008, "percent_with_a_gap": 60.0}, "partly_crystallised": false, "strongest_bragg_peak_of_the_cations": 0.239, "mean_atom_of_the_channel_faces": {"bonds_to_insulator_anions": 2.062, "bonds_to_insulator_cations": 0.125, "bonds_along_the_face": 0.0, "share_with_under_four_bonds": 0.0}, "largest_force_left_ev_angstrom": 0.104, "quench_ps": 15.3, "structure_from_learned_potential": {"lattice_angstrom": [[10.88, 0.0, 0.0], [0.0, 10.88, 0.0], [0.0, 0.0, 29.321]], "sites_fractional": [["Si", 0.0037, 0.0016, 0.4517], ["Si", 0.2172, 0.1968, 0.4678], ["Si", 0.9956, 0.5031, 0.4671], ["Si", 0.223, 0.7222, 0.4567], ["Si", 0.5024, 0.9943, 0.4627], ["Si", 0.7911, 0.2815, 0.4635], ["Si", 0.5071, 0.4931, 0.4761], ["Si", 0.7936, 0.8016, 0.4681], ["Si", 0.1266, 0.369, 0.4244], ["Si", 0.3719, 0.1179, 0.4183], ["Si", 0.1277, 0.8694, 0.4107], ["Si", 0.3821, 0.6115, 0.4218], ["Si", 0.629, 0.3795, 0.4222], ["Si", 0.8754, 0.1337, 0.4134], ["Si", 0.6314, 0.8724, 0.4189], ["Si", 0.8756, 0.6338, 0.4211], ["Si", 0.006, 0.2564, 0.3708], ["Si", 0.2524, 0.0004, 0.369], ["Si", 0.9959, 0.7458, 0.3692], ["Si", 0.2507, 0.4942, 0.3742], ["Si", 0.5006, 0.2523, 0.3744], ["Si", 0.7482, 0.0013, 0.3709], ["Si", 0.5016, 0.7449, 0.3739], ["Si", 0.7496, 0.5049, 0.3737], ["Si", 0.125, 0.125, 0.3247], ["Si", 0.375, 0.375, 0.3247], ["Si", 0.125, 0.625, 0.3247], ["Si", 0.375, 0.875, 0.3247], ["Si", 0.625, 0.125, 0.3247], ["Si", 0.875, 0.375, 0.3247], ["Si", 0.625, 0.625, 0.3247], ["Si", 0.875, 0.875, 0.3247], ["Si", 0.0, 0.0, 0.2783], ["Si", 0.25, 0.25, 0.2783], ["Si", 0.0, 0.5, 0.2783], ["Si", 0.25, 0.75, 0.2783], ["Si", 0.5, 0.0, 0.2783], ["Si", 0.75, 0.25, 0.2783], ["Si", 0.5, 0.5, 0.2783], ["Si", 0.75, 0.75, 0.2783], ["Si", 0.125, 0.375, 0.2319], ["Si", 0.375, 0.125, 0.2319], ["Si", 0.125, 0.875, 0.2319], ["Si", 0.375, 0.625, 0.2319], ["Si", 0.625, 0.375, 0.2319], ["Si", 0.875, 0.125, 0.2319], ["Si", 0.625, 0.875, 0.2319], ["Si", 0.875, 0.625, 0.2319], ["Si", 0.0, 0.25, 0.1855], ["Si", 0.25, 0.0, 0.1855], ["Si", 0.0, 0.75, 0.1855], ["Si", 0.25, 0.5, 0.1855], ["Si", 0.5, 0.25, 0.1855], ["Si", 0.75, 0.0, 0.1855], ["Si", 0.5, 0.75, 0.1855], ["Si", 0.75, 0.5, 0.1855], ["Si", 0.125, 0.125, 0.1391], ["Si", 0.375, 0.375, 0.1391], ["Si", 0.125, 0.625, 0.1391], ["Si", 0.375, 0.875, 0.1391], ["Si", 0.625, 0.125, 0.1391], ["Si", 0.875, 0.375, 0.1391], ["Si", 0.625, 0.625, 0.1391], ["Si", 0.875, 0.875, 0.1391], ["Si", 0.0016, 0.9981, 0.0918], ["Si", 0.249, 0.2503, 0.0959], ["Si", 0.0006, 0.5053, 0.092], ["Si", 0.2515, 0.7486, 0.0893], ["Si", 0.5013, 0.9975, 0.0918], ["Si", 0.7539, 0.2457, 0.0927], ["Si", 0.4993, 0.5075, 0.0917], ["Si", 0.7486, 0.7509, 0.0911], ["Si", 0.1395, 0.3831, 0.0497], ["Si", 0.3672, 0.1243, 0.0505], ["Si", 0.1206, 0.872, 0.0435], ["Si", 0.39, 0.639, 0.0393], ["Si", 0.6324, 0.3807, 0.0503], ["Si", 0.8809, 0.1234, 0.0439], ["Si", 0.6308, 0.8813, 0.0426], ["Si", 0.8727, 0.6259, 0.0438], ["Si", 0.0002, 0.2726, 0.006], ["Si", 0.258, 0.9925, 0.0008], ["Si", 0.9709, 0.7709, 0.9965], ["Si", 0.2883, 0.4788, 0.0018], ["Si", 0.4961, 0.2574, 0.0122], ["Si", 0.7708, 0.9882, 0.9937], ["Si", 0.5433, 0.7434, 0.9896], ["Si", 0.7774, 0.469, 0.9998], ["O", 0.6558, 0.6358, 0.886], ["O", 0.3839, 0.3247, 0.6595], ["Be", 0.636, 0.174, 0.5191], ["O", 0.8083, 0.0682, 0.6731], ["Be", 0.9391, 0.2887, 0.7779], ["O", 0.0131, 0.7101, 0.9499], ["O", 0.8573, 0.2563, 0.898], ["Be", 0.3544, 0.8309, 0.529], ["Be", 0.3195, 0.31, 0.7126], ["Be", 0.3745, 0.653, 0.6683], ["O", 0.9881, 0.7815, 0.5551], ["O", 0.3941, 0.5659, 0.6183], ["O", 0.1202, 0.8531, 0.7465], ["Be", 0.2741, 0.0386, 0.6346], ["Be", 0.6671, 0.646, 0.5408], ["O", 0.996, 0.9978, 0.6238], ["Be", 0.2228, 0.2676, 0.857], ["Be", 0.4324, 0.3244, 0.8149], ["O", 0.0575, 0.718, 0.8554], ["Be", 0.1698, 0.1728, 0.9285], ["O", 0.6319, 0.6268, 0.9796], ["Be", 0.5718, 0.2433, 0.7505], ["Be", 0.4603, 0.2005, 0.6739], ["O", 0.973, 0.1858, 0.7334], ["O", 0.7133, 0.1141, 0.8354], ["O", 0.2256, 0.6044, 0.6739], ["Be", 0.0889, 0.6393, 0.6515], ["Be", 0.6705, 0.5808, 0.9325], ["O", 0.6098, 0.3807, 0.7269], ["Be", 0.858, 0.7587, 0.6507], ["Be", 0.7638, 0.3887, 0.732], ["O", 0.4271, 0.9176, 0.5001], ["O", 0.3658, 0.9069, 0.9793], ["Be", 0.5825, 0.8234, 0.7498], ["Be", 0.1982, 0.7611, 0.8554], ["Be", 0.9826, 0.077, 0.7747], ["O", 0.6005, 0.094, 0.481], ["Be", 0.1659, 0.3987, 0.7811], ["O", 0.7916, 0.3216, 0.7791], ["O", 0.9834, 0.5362, 0.5251], ["Be", 0.694, 0.5685, 0.6148], ["O", 0.2805, 0.6534, 0.76], ["O", 0.6754, 0.1205, 0.7534], ["O", 0.4081, 0.7923, 0.6615], ["Be", 0.6185, 0.1279, 0.9341], ["O", 0.8609, 0.5603, 0.8333], ["O", 0.497, 0.0423, 0.8163], ["O", 0.0916, 0.0281, 0.8051], ["Be", 0.7227, 0.5449, 0.8528], ["O", 0.1028, 0.1853, 0.8772], ["O", 0.0586, 0.2408, 0.9554], ["O", 0.297, 0.2444, 0.912], ["O", 0.4229, 0.4685, 0.8052], ["Be", 0.2546, 0.2756, 0.64], ["O", 0.1181, 0.6196, 0.4728], ["O", 0.5396, 0.8106, 0.9374], ["O", 0.1077, 0.0915, 0.4782], ["Be", 0.9429, 0.6724, 0.8327], ["Be", 0.8756, 0.2015, 0.6867], ["O", 0.8937, 0.3649, 0.5816], ["Be", 0.762, 0.8369, 0.8188], ["O", 0.278, 0.8561, 0.8178], ["Be", 0.0742, 0.8839, 0.6342], ["Be", 0.8014, 0.9598, 0.8963], ["O", 0.5766, 0.1732, 0.9793], ["O", 0.8715, 0.8799, 0.9824], ["O", 0.0357, 0.6455, 0.7481], ["O", 0.8944, 0.9698, 0.7568], ["Be", 0.7731, 0.1792, 0.7911], ["O", 0.9203, 0.172, 0.8126], ["O", 0.5833, 0.9074, 0.7073], ["O", 0.1821, 0.3913, 0.6188], ["O", 0.8862, 0.3916, 0.4754], ["O", 0.2164, 0.1521, 0.6095], ["Be", 0.3194, 0.3587, 0.9406], ["O", 0.9014, 0.9097, 0.4776], ["Be", 0.4191, 0.2647, 0.5301], ["Be", 0.8649, 0.4813, 0.5512], ["Be", 0.6527, 0.832, 0.6059], ["O", 0.2494, 0.4778, 0.9484], ["O", 0.4967, 0.8078, 0.849], ["Be", 0.6844, 0.3776, 0.8129], ["Be", 0.0797, 0.2058, 0.7008], ["O", 0.7682, 0.2308, 0.5166], ["Ti", 0.7466, 0.9747, 0.7187], ["Be", 0.9815, 0.516, 0.7494], ["O", 0.5394, 0.1724, 0.8935], ["Be", 0.9901, 0.2337, 0.9088], ["O", 0.5689, 0.6005, 0.5055], ["Be", 0.0278, 0.0789, 0.8478], ["Be", 0.2469, 0.5341, 0.6224], ["O", 0.7924, 0.6292, 0.649], ["O", 0.7351, 0.8575, 0.8699], ["O", 0.2564, 0.4132, 0.7402], ["Be", 0.4371, 0.9366, 0.848], ["Be", 0.633, 0.0267, 0.7968], ["Be", 0.2973, 0.506, 0.8327], ["O", 0.5337, 0.192, 0.5579], ["Be", 0.4869, 0.918, 0.667], ["Be", 0.3792, 0.1053, 0.7934], ["O", 0.3962, 0.3585, 0.987], ["Ti", 0.5257, 0.525, 0.7575], ["O", 0.4448, 0.3818, 0.505], ["O", 0.4333, 0.2107, 0.7313], ["Be", 0.4381, 0.9067, 0.9356], ["O", 0.3468, 0.2114, 0.8312], ["O", 0.7258, 0.0266, 0.9403], ["O", 0.215, 0.9119, 0.6275], ["Be", 0.4625, 0.6773, 0.5929], ["Be", 0.1694, 0.1886, 0.5592], ["O", 0.1935, 0.8287, 0.9032], ["Be", 0.2847, 0.5463, 0.7214], ["O", 0.4354, 0.5458, 0.7012], ["O", 0.2726, 0.2169, 0.5221], ["O", 0.5773, 0.953, 0.6188], ["Be", 0.5818, 0.167, 0.8437], ["O", 0.9158, 0.0298, 0.8794], ["Be", 0.0733, 0.7524, 0.9071], ["Be", 0.8421, 0.1475, 0.8608], ["Be", 0.3234, 0.8252, 0.6208], ["Be", 0.613, 0.774, 0.8838], ["Be", 0.1588, 0.7157, 0.7498], ["Be", 0.47, 0.4656, 0.6504], ["O", 0.8585, 0.7491, 0.7938], ["Ti", 0.095, 0.6711, 0.5406], ["O", 0.8905, 0.3695, 0.9984], ["O", 0.756, 0.7682, 0.5217], ["O", 0.2989, 0.033, 0.76], ["O", 0.6974, 0.4052, 0.8633], ["Be", 0.8507, 0.8044, 0.5607], ["Be", 0.0508, 0.124, 0.6124], ["Ti", 0.6232, 0.1146, 0.6062], ["O", 0.2962, 0.638, 0.8505], ["O", 0.7523, 0.5501, 0.564], ["O", 0.8197, 0.821, 0.7003], ["Be", 0.8533, 0.004, 0.6228], ["O", 0.1459, 0.6182, 0.5963], ["O", 0.1966, 0.0445, 0.9517], ["O", 0.7509, 0.4649, 0.9437], ["O", 0.3787, 0.7821, 0.5762], ["O", 0.5947, 0.2114, 0.6551], ["O", 0.5647, 0.2798, 0.8058], ["O", 0.604, 0.7007, 0.5927], ["O", 0.0291, 0.3979, 0.7704], ["O", 0.7856, 0.1133, 0.5892], ["O", 0.0071, 0.2254, 0.6538], ["Be", 0.8607, 0.5459, 0.6808], ["O", 0.0132, 0.7646, 0.6563], ["Be", 0.246, 0.9484, 0.9152], ["O", 0.9954, 0.5126, 0.6625], ["O", 0.8399, 0.5249, 0.7347], ["O", 0.7992, 0.8553, 0.6081], ["Be", 0.6607, 0.3485, 0.6674], ["Ti", 0.0121, 0.3795, 0.6254], ["O", 0.0274, 0.1863, 0.5642], ["Be", 0.8011, 0.5873, 0.7849], ["O", 0.6664, 0.5305, 0.7941], ["O", 0.5202, 0.7008, 0.764], ["O", 0.2184, 0.2045, 0.6968], ["Be", 0.3987, 0.1523, 0.8888], ["Be", 0.1926, 0.9495, 0.7812], ["O", 0.2326, 0.7721, 0.5105], ["O", 0.2074, 0.398, 0.8327], ["Ti", 0.3827, 0.7282, 0.8088], ["Be", 0.7758, 0.3698, 0.9028], ["Be", 0.8759, 0.2221, 0.5599], ["O", 0.8014, 0.3276, 0.6841], ["O", 0.6733, 0.8931, 0.7826], ["Ti", 0.9522, 0.8097, 0.7414], ["O", 0.6112, 0.459, 0.639], ["O", 0.3789, 0.9929, 0.895], ["Be", 0.3249, 0.1011, 0.7162], ["O", 0.391, 0.0558, 0.6671]]}, "structure_after_r2scan": {"lattice_angstrom": [[10.88, 0.0, 0.0], [0.0, 10.88, 0.0], [0.0, 0.0, 29.321]], "sites_fractional": [["Si", 0.9992, 0.0016, 0.4508], ["Si", 0.2115, 0.1965, 0.4655], ["Si", 0.9901, 0.5066, 0.4668], ["Si", 0.2173, 0.7241, 0.4549], ["Si", 0.4971, 0.9943, 0.4611], ["Si", 0.7861, 0.2863, 0.463], ["Si", 0.4996, 0.4939, 0.4741], ["Si", 0.7889, 0.8015, 0.4662], ["Si", 0.1205, 0.3685, 0.4247], ["Si", 0.3685, 0.1197, 0.4174], ["Si", 0.1238, 0.8713, 0.4096], ["Si", 0.377, 0.6127, 0.4213], ["Si", 0.6251, 0.381, 0.4219], ["Si", 0.8726, 0.1372, 0.4137], ["Si", 0.6274, 0.8724, 0.4182], ["Si", 0.8721, 0.635, 0.4204], ["Si", 0.0044, 0.2552, 0.3702], ["Si", 0.2512, 0.0001, 0.3683], ["Si", 0.9944, 0.745, 0.3685], ["Si", 0.2471, 0.4933, 0.3739], ["Si", 0.4997, 0.2522, 0.3737], ["Si", 0.7471, 0.0015, 0.3709], ["Si", 0.4998, 0.7438, 0.3731], ["Si", 0.7486, 0.504, 0.373], ["Si", 0.125, 0.125, 0.3247], ["Si", 0.375, 0.375, 0.3247], ["Si", 0.125, 0.625, 0.3247], ["Si", 0.375, 0.875, 0.3247], ["Si", 0.625, 0.125, 0.3247], ["Si", 0.875, 0.375, 0.3247], ["Si", 0.625, 0.625, 0.3247], ["Si", 0.875, 0.875, 0.3247], ["Si", 0.0, 0.0, 0.2783], ["Si", 0.25, 0.25, 0.2783], ["Si", 0.0, 0.5, 0.2783], ["Si", 0.25, 0.75, 0.2783], ["Si", 0.5, 0.0, 0.2783], ["Si", 0.75, 0.25, 0.2783], ["Si", 0.5, 0.5, 0.2783], ["Si", 0.75, 0.75, 0.2783], ["Si", 0.125, 0.375, 0.2319], ["Si", 0.375, 0.125, 0.2319], ["Si", 0.125, 0.875, 0.2319], ["Si", 0.375, 0.625, 0.2319], ["Si", 0.625, 0.375, 0.2319], ["Si", 0.875, 0.125, 0.2319], ["Si", 0.625, 0.875, 0.2319], ["Si", 0.875, 0.625, 0.2319], ["Si", 0.0, 0.25, 0.1855], ["Si", 0.25, 0.0, 0.1855], ["Si", 0.0, 0.75, 0.1855], ["Si", 0.25, 0.5, 0.1855], ["Si", 0.5, 0.25, 0.1855], ["Si", 0.75, 0.0, 0.1855], ["Si", 0.5, 0.75, 0.1855], ["Si", 0.75, 0.5, 0.1855], ["Si", 0.125, 0.125, 0.1391], ["Si", 0.375, 0.375, 0.1391], ["Si", 0.125, 0.625, 0.1391], ["Si", 0.375, 0.875, 0.1391], ["Si", 0.625, 0.125, 0.1391], ["Si", 0.875, 0.375, 0.1391], ["Si", 0.625, 0.625, 0.1391], ["Si", 0.875, 0.875, 0.1391], ["Si", 0.9995, 0.9991, 0.0927], ["Si", 0.2483, 0.2498, 0.0956], ["Si", 0.0007, 0.5037, 0.0921], ["Si", 0.252, 0.748, 0.0899], ["Si", 0.5002, 0.9971, 0.092], ["Si", 0.7547, 0.2453, 0.0928], ["Si", 0.5, 0.5063, 0.0916], ["Si", 0.7487, 0.7498, 0.0917], ["Si", 0.1382, 0.3817, 0.0489], ["Si", 0.3639, 0.1208, 0.0501], ["Si", 0.115, 0.8689, 0.046], ["Si", 0.3874, 0.6364, 0.0391], ["Si", 0.6322, 0.3782, 0.0502], ["Si", 0.8817, 0.1237, 0.0435], ["Si", 0.6313, 0.8812, 0.0432], ["Si", 0.8692, 0.6214, 0.0444], ["Si", 0.9998, 0.2725, 0.0045], ["Si", 0.2454, 0.99, 0.0024], ["Si", 0.9692, 0.7658, 0.9987], ["Si", 0.2867, 0.4757, 0.0008], ["Si", 0.4938, 0.2546, 0.0135], ["Si", 0.7751, 0.9841, 0.9951], ["Si", 0.5445, 0.7377, 0.9927], ["Si", 0.7755, 0.4657, 0.9992], ["O", 0.6447, 0.6337, 0.8864], ["O", 0.3646, 0.3194, 0.6559], ["Be", 0.6292, 0.1737, 0.5174], ["O", 0.7936, 0.0708, 0.6707], ["Be", 0.9218, 0.2944, 0.7743], ["O", 0.0149, 0.6972, 0.9539], ["O", 0.8557, 0.2568, 0.8958], ["Be", 0.3473, 0.8341, 0.5272], ["Be", 0.2963, 0.3002, 0.7088], ["Be", 0.3589, 0.6549, 0.6657], ["O", 0.9795, 0.7888, 0.5529], ["O", 0.3825, 0.5681, 0.6152], ["O", 0.1117, 0.8559, 0.7419], ["Be", 0.2622, 0.0422, 0.6339], ["Be", 0.6595, 0.6458, 0.5377], ["O", 0.9841, 0.0021, 0.6225], ["Be", 0.2013, 0.2609, 0.8453], ["Be", 0.4131, 0.3167, 0.8091], ["O", 0.0489, 0.6963, 0.8595], ["Be", 0.1691, 0.1668, 0.928], ["O", 0.6332, 0.6229, 0.9805], ["Be", 0.5559, 0.2406, 0.7484], ["Be", 0.4447, 0.1978, 0.6719], ["O", 0.9571, 0.1952, 0.7301], ["O", 0.7049, 0.1161, 0.8334], ["O", 0.2115, 0.6059, 0.6708], ["Be", 0.0768, 0.6432, 0.6468], ["Be", 0.6654, 0.578, 0.9327], ["O", 0.5914, 0.38, 0.7242], ["Be", 0.8501, 0.7602, 0.6498], ["Be", 0.7428, 0.3845, 0.7279], ["O", 0.4222, 0.9209, 0.4996], ["O", 0.3385, 0.8932, 0.9762], ["Be", 0.5736, 0.8212, 0.7504], ["Be", 0.1836, 0.7523, 0.8556], ["Be", 0.9707, 0.0879, 0.7725], ["O", 0.596, 0.0931, 0.4795], ["Be", 0.1464, 0.4014, 0.7759], ["O", 0.773, 0.3228, 0.7757], ["O", 0.9793, 0.5409, 0.5245], ["Be", 0.6839, 0.5703, 0.6111], ["O", 0.2642, 0.6484, 0.7571], ["O", 0.6595, 0.1196, 0.7517], ["O", 0.3932, 0.7928, 0.6601], ["Be", 0.6228, 0.1263, 0.9357], ["O", 0.8351, 0.5838, 0.8247], ["O", 0.4892, 0.0427, 0.8189], ["O", 0.0814, 0.0326, 0.8009], ["Be", 0.7086, 0.5487, 0.8513], ["O", 0.1004, 0.1827, 0.8749], ["O", 0.0577, 0.2404, 0.9534], ["O", 0.3027, 0.2262, 0.9181], ["O", 0.4023, 0.4602, 0.8001], ["Be", 0.2522, 0.2865, 0.6263], ["O", 0.1131, 0.6208, 0.4715], ["O", 0.5353, 0.8054, 0.9403], ["O", 0.1048, 0.0896, 0.4779], ["Be", 0.9327, 0.6839, 0.8321], ["Be", 0.8625, 0.2046, 0.684], ["O", 0.8833, 0.3641, 0.5783], ["Be", 0.7584, 0.8519, 0.8218], ["O", 0.2471, 0.8428, 0.8159], ["Be", 0.0622, 0.8859, 0.6304], ["Be", 0.797, 0.9604, 0.8976], ["O", 0.5694, 0.1682, 0.9795], ["O", 0.8732, 0.8752, 0.9811], ["O", 0.0157, 0.6533, 0.7468], ["O", 0.8794, 0.9873, 0.7527], ["Be", 0.7605, 0.1797, 0.7886], ["O", 0.9084, 0.1796, 0.8095], ["O", 0.5721, 0.9032, 0.707], ["O", 0.1737, 0.3979, 0.611], ["O", 0.8724, 0.4017, 0.4807], ["O", 0.2078, 0.156, 0.6067], ["Be", 0.3189, 0.3485, 0.9418], ["O", 0.8957, 0.91, 0.4761], ["Be", 0.4117, 0.2633, 0.5275], ["Be", 0.8524, 0.4751, 0.5433], ["Be", 0.643, 0.8305, 0.6049], ["O", 0.2473, 0.4682, 0.9472], ["O", 0.4833, 0.8056, 0.8491], ["Be", 0.6648, 0.374, 0.812], ["Be", 0.0682, 0.2044, 0.6988], ["O", 0.7613, 0.2298, 0.5153], ["Ti", 0.7348, 0.9748, 0.716], ["Be", 0.9623, 0.5243, 0.7473], ["O", 0.5405, 0.1663, 0.8951], ["Be", 0.9889, 0.2355, 0.9071], ["O", 0.5556, 0.6026, 0.505], ["Be", 0.0253, 0.0714, 0.8472], ["Be", 0.2356, 0.5388, 0.618], ["O", 0.7793, 0.6322, 0.6469], ["O", 0.7195, 0.8626, 0.8722], ["O", 0.2338, 0.4096, 0.7339], ["Be", 0.4483, 0.9401, 0.854], ["Be", 0.6233, 0.0269, 0.7955], ["Be", 0.2813, 0.5014, 0.829], ["O", 0.5247, 0.1892, 0.5558], ["Be", 0.474, 0.9164, 0.6668], ["Be", 0.3659, 0.0941, 0.7956], ["O", 0.3978, 0.3587, 0.9879], ["Ti", 0.5038, 0.523, 0.754], ["O", 0.4391, 0.381, 0.5032], ["O", 0.4209, 0.2104, 0.728], ["Be", 0.4342, 0.8984, 0.9393], ["O", 0.3217, 0.212, 0.8217], ["O", 0.7297, 0.0274, 0.942], ["O", 0.2034, 0.9159, 0.6246], ["Be", 0.4537, 0.678, 0.5894], ["Be", 0.158, 0.1821, 0.5551], ["O", 0.1866, 0.8192, 0.9033], ["Be", 0.2662, 0.5437, 0.7176], ["O", 0.4196, 0.5448, 0.6976], ["O", 0.2649, 0.217, 0.5203], ["O", 0.5667, 0.9502, 0.6181], ["Be", 0.571, 0.1649, 0.844], ["O", 0.9081, 0.0287, 0.8759], ["Be", 0.0723, 0.7347, 0.9102], ["Be", 0.8369, 0.1496, 0.8579], ["Be", 0.3118, 0.8281, 0.6186], ["Be", 0.6027, 0.772, 0.885], ["Be", 0.1444, 0.7159, 0.7461], ["Be", 0.4588, 0.4709, 0.6471], ["O", 0.8823, 0.7983, 0.8039], ["Ti", 0.0866, 0.6782, 0.538], ["O", 0.8904, 0.3688, 0.9949], ["O", 0.7485, 0.7683, 0.52], ["O", 0.3013, 0.0158, 0.7601], ["O", 0.6965, 0.4063, 0.8612], ["Be", 0.8416, 0.8057, 0.5592], ["Be", 0.0383, 0.1278, 0.6106], ["Ti", 0.6103, 0.1112, 0.6043], ["O", 0.2884, 0.6317, 0.8485], ["O", 0.7439, 0.548, 0.5606], ["O", 0.8156, 0.8208, 0.7016], ["Be", 0.8411, 0.0042, 0.6206], ["O", 0.1375, 0.6247, 0.5936], ["O", 0.1826, 0.0376, 0.9527], ["O", 0.7456, 0.4622, 0.9426], ["O", 0.3705, 0.7846, 0.5745], ["O", 0.5787, 0.2119, 0.652], ["O", 0.5488, 0.2765, 0.8055], ["O", 0.5953, 0.6998, 0.591], ["O", 0.0085, 0.4066, 0.7681], ["O", 0.7725, 0.1121, 0.5874], ["O", 0.9991, 0.2309, 0.6509], ["Be", 0.8459, 0.5442, 0.6769], ["O", 0.0016, 0.7655, 0.6501], ["Be", 0.2456, 0.9282, 0.9241], ["O", 0.9815, 0.512, 0.6587], ["O", 0.8201, 0.5235, 0.7309], ["O", 0.7887, 0.8568, 0.607], ["Be", 0.6448, 0.3463, 0.6628], ["Ti", 0.0031, 0.3823, 0.6202], ["O", 0.0163, 0.1846, 0.5616], ["Be", 0.7728, 0.5576, 0.7799], ["O", 0.6416, 0.5186, 0.7926], ["O", 0.505, 0.6994, 0.763], ["O", 0.2031, 0.1845, 0.7019], ["Be", 0.4052, 0.1353, 0.9045], ["Be", 0.1823, 0.946, 0.7789], ["O", 0.2253, 0.7758, 0.5085], ["O", 0.1863, 0.3974, 0.8277], ["Ti", 0.3653, 0.7299, 0.8076], ["Be", 0.7721, 0.3689, 0.9015], ["Be", 0.8653, 0.2204, 0.5574], ["O", 0.7838, 0.327, 0.6805], ["O", 0.6656, 0.8916, 0.783], ["Ti", 0.9434, 0.825, 0.7458], ["O", 0.5983, 0.46, 0.6358], ["O", 0.3825, 0.9863, 0.8999], ["Be", 0.3148, 0.094, 0.7171], ["O", 0.3805, 0.0534, 0.6655]]}, "definitions": "The barrier for holes is the channel's valence edge less the insulator's, and that for electrons is the insulator's conduction edge less the channel's. By our own rule, the glass's valence edge passes over one filled level for every 20 anions, which in oxides usually puts it 0.2 to 0.7 eV under the highest, and with nitrogen can put it further. Its conduction edge passes over up to as many empty levels that are spread over fewer than ten atoms.", "run_times": ["r²SCAN and HSE06 on the channel's crystal in our DFT code (8 atoms): 26 s on 16 vCPUs (Intel Xeon).", "melt, quench and vibrations of the glass with PET-MAD, 6 runs (143 atoms): 4,485 to 5,767 s each on 4 vCPUs (AMD EPYC).", "r²SCAN relaxation of the glass in our DFT code, 6 runs (143 atoms): 129 to 551 s each on 16 vCPUs (AMD EPYC, Intel Xeon).", "levels of the glass in our DFT code, once with HSE06 and twice with dielectric-dependent PBE0, 6 runs (143 atoms): 207 to 788 s each on 16 vCPUs (AMD EPYC, Intel Xeon).", "melt and quench of the insulator on the channel with PET-MAD, 10 runs (261 atoms): 713 to 2,781 s each on 16 vCPUs (AMD EPYC, Intel Xeon).", "r²SCAN relaxation of the stack in our DFT code, 10 runs (261 atoms): 76 to 174 s each on 16 vCPUs (AMD EPYC, Intel Xeon)."]}